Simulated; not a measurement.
{"formula": "Rb3TcH8", "space_group": "I-42m", "property": "relaxed structure and formation energy", "method": {"name": "r²SCAN", "program": "dft", "known_error": "On compounds other than oxides and halides in our tests, it missed measured formation enthalpies by 0.06 eV per atom and volumes by 1.6% on average. Its competing phases and elements may have used any of our builds. Put on one zero, their energies agreed within 0.13 meV per atom in nine of ten, but about one magnetic run in fifty ended in another state."}, "notes": ["A learned potential took the relaxation's first steps, and DFT finished it. No distortion of lower symmetry was looked for, except any that an order of spins or orbitals brings, so the crystal may be unstable against one.", "The hull is built from a list of measured and predicted phases of these elements, in the same method. Most of those were relaxed by a learned potential and then loosely by DFT, which in a few left the potential's cell as it was.", "In our tests the cohesive energies of 22 transition metals missed by 0.4 eV per atom on average, and a compound carries its elements' errors in proportion.", "The density takes Tc's mass number as 98.", "The formation energy leaves out zero-point energy, which matters with so much hydrogen.", "A label such as Rb1 counts that element's sites, in the structure's order.", "The formation energy is relative to bcc Rb, hcp Tc and H₂ molecules.", "Our list of phases has no other structure of this formula, so none was compared.", "Technetium has no stable isotope, so this crystal is radioactive.", "The gap in r²SCAN is typically 20 to 30% too narrow, by our tests."], "values": {"formation_energy_eV_per_atom": -0.293, "energy_above_hull_meV_per_atom": 0, "cohesive_energy_eV_per_atom": 2.56, "band_gap_eV": 2.53, "gap_is_direct": false, "least_direct_gap_eV": 2.66, "density_g_per_cm3": 3.39, "volume_Å3_per_atom": 14.79, "magnetic_order": "none", "dimensions_of_bonding": 3, "is_polar": false, "nearest_neighbours_Å": {"Tc–H": 1.68, "Rb–H": 2.77}, "neighbours": {"Rb1": "8 H (4 at 2.93 and 4 at 2.97 Å)", "Rb2": "8 H (4 at 2.77 and 4 at 2.91 Å)", "Tc": "8 H (4 at 1.68 and 4 at 1.73 Å) [TcH₈ triangular dodecahedron]", "H1": "1 Tc at 1.68 Å and 3 Rb (2 at 2.77 and 1 at 2.93 Å)", "H2": "1 Tc at 1.73 Å and 3 Rb (2 at 2.91 and 1 at 2.97 Å)"}, "shortest_distances_of_other_pairs_Å": {"Rb–Rb": 3.87, "Rb–Tc": 3.87}, "lowest_mixture_of_other_formulas": [{"formula": "Rb2TcH9", "space_group": "P-62m", "share_of_atoms": 0.714, "formation_energy_eV_per_atom": -0.276, "structure_is_by_analogy": true}, {"formula": "RbH", "space_group": "Fm-3m", "share_of_atoms": 0.262, "formation_energy_eV_per_atom": -0.257, "structure_is_from": "the Materials Project"}, {"formula": "Tc", "share_of_atoms": 0.024}], "energy_above_that_mixture_meV_per_atom": -28}, "structure": {"cell": {"a": 6.54, "c": 8.301}, "sites": [["Rb", "2a", 0, 0, 0], ["Rb", "4d", 0, 0.5, 0.25], ["Tc", "2b", 0, 0, 0.5], ["H", "8i", 0.1033, 0.1033, 0.3334], ["H", "8i", 0.1819, 0.1819, 0.5501]], "relaxed_in": "r²SCAN", "before_relaxation": {"source": "a calculated one from the Alexandria database", "space_group": "I-42m", "cell": {"a": 6.523, "c": 8.27}, "sites": [["Rb", "2a", 0, 0, 0], ["Rb", "4d", 0, 0.5, 0.25], ["Tc", "2b", 0, 0, 0.5], ["H", "8i", 0.1046, 0.1046, 0.3317], ["H", "8i", 0.1835, 0.1835, 0.5503]]}}, "notes_on_the_results": {"notes": ["The relaxed crystal is itself among the listed phases, one from Alexandria.", "No moments survive from a start with parallel spins.", "The band gap is indirect, from Γ to the zone-boundary point k = (0, 0, 1). The least direct gap lies at the zone-boundary point k = (0.5, 0.5, 0). Here k is in the reciprocal axes of the conventional cell."]}, "run_times": {"relaxation_and_ground_state": ["The learned potential PET-MAD, first guess at the structure, which DFT may not use (12 atoms): 9 s on 4 vCPUs (AMD EPYC).", "r²SCAN single point, 2 runs (12 atoms): 5 s (192 k-points) and 12 s (75 k-points, spin-polarised) on 4 vCPUs.", "r²SCAN relaxation (12 atoms, 75 k-points, 5 steps): 6 s on 4 vCPUs (AMD EPYC).", "r²SCAN single point with band energies, 2 runs (12 atoms, 75 k-points): 5 s (bands at 40 k-points) and 6 s (bands at 59 k-points) on 4 vCPUs (AMD EPYC).", "Together these used 2.9 vCPU-minutes."]}}